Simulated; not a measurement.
{"formula": "Ca3AuO", "space_group": "Pm-3m", "property": "Mössbauer parameters", "of": {"nucleus": "197Au"}, "method": {"name": "r²SCAN", "program": "dft", "known_error": "In our tests on ten salts, and no alloy, its splittings missed the measured ones by 0.4 mm/s on average, and by as much where they were small."}, "notes": ["The parameters are for atoms at rest. They are calculated with harder PAW data than usual. Velocities are for the γ ray of 77.3 keV.", "The line was fitted to shifts from −1.47 to +2.45 mm/s, so one outside that range may be further off.", "The values leave out spin–orbit coupling."], "values": {"sites": {"Au": {"isomer_shift_mm_per_s": null, "quadrupole_splitting_mm_per_s": 0}}}, "structure": {"cell": {"a": 4.742}, "sites": [["Ca", "3c", 0, 0.5, 0.5], ["Au", "1a", 0, 0, 0], ["O", "1b", 0.5, 0.5, 0.5]], "relaxed_in": "r²SCAN", "starting_structure": "a calculated one from the Alexandria database"}, "ground_state": {"method": "r²SCAN", "program": "dft", "energy_above_hull_meV_per_atom": 79, "magnetic_order": "none"}, "notes_on_the_results": {"notes": ["At Au the isomer shift comes out as +5.13 mm/s.", "By Löwdin's projections, Au's d orbitals hold 9.68 electrons. These counts move charge from anions to cations, so they compare only between sites with like neighbours, and to about 0.03 electron.", "The isomer shift is against a source in Pt, from the density at the nucleus by a straight line that is fitted to the measured shifts of 12 sites. It misses those by nearly a fifth of their range, so the shift isn't given as a value."]}, "run_times": {"this_property": ["r²SCAN single point with electric field gradients, 2 runs (5 atoms, 800 eV cutoff): 13 s (2,048 k-points) and 18 s (3,456 k-points) on 4 vCPUs (AMD EPYC).", "r²SCAN single point (5 atoms, 864 k-points): 5 s on 4 vCPUs (AMD EPYC).", "Together these used 2.4 vCPU-minutes."]}}